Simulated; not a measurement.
{"formula": "La2Ti2O7", "space_group": "P2_1", "property": "point defect", "of": {"defect": "Nb on Ti's site", "site": ["Ti", "2a", 0.4168, 0.5491, 0.1741]}, "method": {"name": "DD-RSH-CAM supercell at one k-point, with the atoms relaxed from where r²SCAN left them after a search in PBEsol, and corrected for its size, with r²SCAN's changes of energy in a larger supercell of 176 atoms", "program": "VASP 6.6.1, with our DFT code for the band gap and the permittivities, and pydefect 0.10.1 for the correction", "known_error": "Seventeen donors' levels were 0.19 eV from measured ones on average, but the six deeper than 0.1 eV were 0.4 off and the worst 1.7; those tests had no larger supercell and no relaxation in the hybrid."}, "notes": ["Only the nearest neighbours are listed, so longer bonds may be left out. An element's sites are numbered in the order in which the structure lists them.", "The remaining notes are on the crystal's structure and ground state.", "In a wide-gap oxide of Ti, V, Nb, Ta, Mo or W, the gap in r²SCAN is typically 0 to 15% below the measured edge of absorption, by our tests."], "caution": "Some of these results are doubtful; see the notes after them.", "structure": {"cell": {"a": 7.784, "b": 5.564, "c": 13.078, "beta": 98.57}, "sites": [["La", "2a", 0.1474, 0, 0.0819], ["La", "2a", 0.2267, 0.5906, 0.4026], ["La", "2a", 0.2792, 0.0963, 0.6148], ["La", "2a", 0.3505, 0.5429, 0.8894], ["Ti", "2a", 0.0318, 0.5845, 0.6193], ["Ti", "2a", 0.0775, 0.0533, 0.8225], ["Ti", "2a", 0.4168, 0.5491, 0.1741], ["Ti", "2a", 0.4726, 0.0858, 0.379], ["O", "2a", 0.0334, 0.3308, 0.5178], ["O", "2a", 0.0297, 0.8959, 0.686], ["O", "2a", 0.0864, 0.7929, 0.9076], ["O", "2a", 0.1033, 0.3861, 0.7266], ["O", "2a", 0.1216, 0.2734, 0.9303], ["O", "2a", 0.1741, 0.6319, 0.1952], ["O", "2a", 0.2233, 0.0508, 0.3924], ["O", "2a", 0.2733, 0.6612, 0.5932], ["O", "2a", 0.3274, 0.0217, 0.8084], ["O", "2a", 0.3834, 0.2782, 0.1028], ["O", "2a", 0.4033, 0.7633, 0.0611], ["O", "2a", 0.4381, 0.4001, 0.3154], ["O", "2a", 0.476, 0.3302, 0.5197], ["O", "2a", 0.4897, 0.8919, 0.2704]], "relaxed_in": "r²SCAN", "starting_structure": "a measured one from the Crystallography Open Database"}, "values": {"host_band_gap_eV": 5.74, "stable_charges": null, "transition_levels": [{"charges": "+1/0", "above_valence_band_eV": null, "below_conduction_band_eV": null}]}, "ground_state": {"method": "r²SCAN", "program": "our DFT code", "energy_above_hull_meV_per_atom": 0, "magnetic_order": "none"}, "notes_on_the_results": {"notes": ["Charges from +1 to −1 were calculated, in a supercell of 88 atoms whose images lie 9.6 Å apart. There, at one mean-value k-point, away from Γ, VASP relaxed 58 defect structures with PBEsol, and then, with r²SCAN, the best at each charge that the defect held. A relaxation stops, often at its first step in the second functional, once it is predicted to gain under 4 meV more in the first or 8 meV in the second, and that gain is counted. One that runs out of steps may have up to 50 meV left. The size correction (after Kumagai and Oba) uses a static permittivity of 39 to 93 by axis. Each of three sites of Ti had its own search through the charges. The numbers here are for the site Ti3, on which the defect costs least in r²SCAN, to within 0.05 eV, at a charge of 0. Of the four sites that Ti has, only three were calculated.", "VASP then relaxed the perfect cell and three of the defect's structures in DD-RSH-CAM, on the same lattice. The perfect cell's atoms moved by up to 0.05 Å, which gained 0.23 eV, and the defect's structures were given the same moves beforehand. The valence-band top is the perfect cell's highest level, moved by r²SCAN's step from its k-point to the true top. The gap of 5.74 eV is DD-RSH-CAM's by our DFT code on r²SCAN's structure, plus the 0.13 eV by which relaxing widened it at the cell's k-point. DD-RSH-CAM's share of exact exchange falls from 100% at short range to 19% at long range, which is the inverse of the crystal's electronic permittivity, and is half way between at 0.3 Å. Where a band edge is made of d levels whose shell isn't full, DD-RSH-CAM's gap can be far too wide: by 1 to 3 eV in the monoxides from MnO to NiO (Liu et al., 2020, J. Phys.: Condens. Matter 32, 015502). In our tests it is 0.7 eV too wide in TiO₂, whose shell is empty, and in LiCoO₂, whose cobalt has no moment, it is 6.5 eV where HSE06 gives 4.2.", "The study in r²SCAN has these doubts. An electron traps itself beside it by 0.39 eV, and in the perfect crystal by 0.32 eV, so the defect hardly binds it, and the energy and levels at a charge of 0 aren't counted. The hybrid started only from its structures, so a level beside a charge of 0 isn't settled here either.", "With r²SCAN, VASP also relaxed the states that are stable or nearly so in a larger supercell, of 176 atoms whose images lie 13.6 Å apart, and corrected them likewise. That changed their energies by −0.01 eV at +1 and −0.01 eV at 0. DD-RSH-CAM wasn't run in that cell, and its energies at those charges are given the same changes.", "As the Fermi level rises through the gap, the defect's charge seems to go from +1 to 0. (+1/0) isn't settled, and came out 4.32 eV above the valence-band top and 1.42 eV below the conduction-band bottom. No negative state was found to be stable in the gap (but no starting structure put a second electron into the first one's distortion).", "Counting from the valence-band top, the study from r²SCAN's energies, in HSE06's gap of 4.5 eV, has (+1/0) at 4.10 eV. That puts (+1/0) 0.39 eV below HSE06's conduction-band bottom. That study's energy at a charge of 0 isn't plain r²SCAN's, whose self-interaction tends to spread a carrier. The trapped electron's energy is taken from its orbital, as calculated in the same structure without that carrier. Not all of that study's levels are settled.", "At a charge of +1, it has 5 O at 1.83 to 2.04 Å, where Ti had 5 O at 1.75 to 2.00 Å. At a charge of 0, with one unpaired electron and 96% of the atoms' spin on one Ti, it has 5 O at 1.84 to 2.00 Å, where Ti had 5 O at 1.75 to 2.00 Å.", "The defect's own relaxation in DD-RSH-CAM gained 0.03 eV at +1, 0.25 eV at 0 and 0.20 eV at −1. With self-interaction taken out, the study in r²SCAN traps an electron 0.39 eV from the conduction-band bottom, at a charge of 0. Methods can differ by half an eV or more on such a carrier, even on one structure.", "The following capture's numbers are only for information, and aren't settled, since its level isn't. At a charge of 0 the defect can capture a hole from the valence-band top, which frees 4.32 eV. The atoms then move, by 2.1 amu^½ Å in mass-weighted distance, and give 1.19 eV to phonons, so the emission peaks at 3.13 eV. Of that relaxation, 0.24 eV is the correction for the cell's size, mostly for the ions' polarisation beyond it. The motion and its forces are only those within the cell. By the forces that set off that motion, the phonons' mean energy is 81 meV, and so the Huang–Rhys factor is 15. That makes the band 0.73 eV wide at half its height in the cold, and 0.76 eV at 300 K. The two states' parabolas cross 2.1 eV up, which is the classical barrier to capture without light. Any error in DD-RSH-CAM's gap passes into these energies.", "Where Nb has a partly filled d or f shell, its levels are less sure, since its starting structures and spins come from semilocal functionals, and a hybrid too can misplace such a shell. At a charge of −1 the extra electrons spread widely from each of the search's usual starting structures that settled in PBEsol, whose conduction band lies too low. A DX centre isn't ruled out.", "The levels on the other sites are only for information, and are from r²SCAN's energies in the first supercell, counted from HSE06's valence-band top. On Ti4 it costs 0.15 eV more in mid-gap, and has (+1/0) at 3.92 eV. On Ti1 it costs 0.17 eV more in mid-gap, and has (+1/0) at 3.94 eV."]}, "run_times": {"this_property": ["Our DFT code, r²SCAN DFPT permittivity and Born charges with their ground state (44 atoms, 18 k-points, further k-points of its own for the field's response): 51 s on 16 vCPUs (AMD EPYC).", "Our DFT code, RPA@r²SCAN dielectric matrix at one q-point with its ground state (44 atoms, 2 k-points, 2,336 empty bands, 100 eV screening cutoff): 2.1 min on 16 vCPUs (Intel Xeon).", "Our DFT code, DD-RSH-CAM single point (44 atoms, 12 k-points): 3.9 min on 16 vCPUs (AMD EPYC).", "Our DFT code, DD-RSH-CAM's screened stand-in single point with band energies (44 atoms, 12 k-points, bands at 7 k-points): 8.2 min on 16 vCPUs (AMD EPYC).", "Our DFT code, r²SCAN single point (44 atoms, 18 k-points): 28 s on 4 vCPUs (Intel Xeon 6975P-C).", "Our DFT code, HSE06 single point with band energies (44 atoms, 12 k-points, bands at 7 k-points): 14 min on 16 vCPUs (AMD EPYC).", "Our DFT code, r²SCAN single point with band energies (44 atoms, 36 k-points, bands at 4 k-points): 53 s on 4 vCPUs (AMD EPYC 9R45).", "Our DFT code, r²SCAN DFPT Γ-point phonons, permittivity and Born charges with their ground state (44 atoms, 18 k-points, further k-points of its own for the field's response): 3.8 min on 16 vCPUs (AMD EPYC).", "Our DFT code, r²SCAN DFPT Γ-point phonons with their ground state (44 atoms, 72 k-points): 27 min on 16 vCPUs (AMD EPYC).", "pydefect, finite-size charge corrections, 89 runs: 2 to 7 s each on 4 vCPUs, summing to 3.7 min.", "Its runs, timed or not, include those on the perfect crystal, and the semilocal search for the defect's structures."]}}